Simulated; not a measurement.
{"formula": "ZrTa5C6", "space_group": "C2/m", "property": "orbital make-up of the electronic states", "method": {"name": "r²SCAN, with Löwdin's projections of the states", "program": "our DFT code", "known_error": "In our tests on 61 crystals, our DFT code and VASP agreed within 0.05 eV on a centre and 1 point on a share nine times in ten, but another choice of orbitals often changes a share by 10 to 60% of itself, and typically moves a centre by 0.1 eV, or by 0.3 for an early metal's d and 0.7 for a metal's p."}, "notes": ["Our DFT code projects the states on free atoms' orbitals, made orthogonal by Löwdin's method, and our own script averages over energy, so counts and shares are approximate.", "A shell's centre is the mean energy of the middle 80% of its filled states, over all its element's atoms, and its marks are the means around their 10% and 90% points. Its count includes its share of the bonds, so a formally empty shell has one too.", "Energies are from the Fermi level, and states are counted down to −17 eV. A shell may have gaps between its marks, so its centre is a mean and needn't be a level. Weight in a distant band can pull a mark far out, and the centre too.", "Densities of states are of both spins, and are converged to about 5%, except beside narrow peaks and in dips. Those at the Fermi level are averaged over about 0.1 eV, so beside a steep edge they take in its tail.", "The rest of the states lies in shells that aren't named, such as most elements' outer s, or in no orbital, as between the atoms. Most metals' empty p shells aren't projected on, so their neighbours' counts and shares take in part of that weight.", "These states are calculated without spin–orbit coupling, which would split Ta 5d."], "values": {"filled_shells": {"Zr 4d": {"electrons_per_atom": 2.9, "centre_eV": null, "lower_mark_eV": null, "upper_mark_eV": -1.4}, "Ta 5d": {"electrons_per_atom": 3.7, "centre_eV": null, "lower_mark_eV": null, "upper_mark_eV": -1.2}, "C 2p": {"electrons_per_atom": 3.4, "centre_eV": -4.7, "lower_mark_eV": -6.8, "upper_mark_eV": -2.0}}, "states_at_the_fermi_level_per_eV_per_atom": 0.3, "mean_states_per_eV_per_atom_in_ranges_from_the_fermi_level": {"−1.5 to 0 eV": 0.24, "−0.3 to 0 eV": 0.28, "0 to 0.3 eV": 0.29, "0 to 1.5 eV": 0.36}, "shares_at_the_fermi_level_percent": {"Ta 5d": 62, "C 2p": 25, "Zr 4d": 9, "the rest": 5}, "states_at_the_fermi_level_per_eV_per_atom_of_its_element": {"Zr 4d": 0.31, "Ta 5d": 0.44, "C 2p": 0.15}}, "structure": {"cell": {"a": 5.508, "b": 9.543, "c": 5.509, "beta": 109.46}, "sites": [["Zr", "2a", 0, 0, 0], ["Ta", "2d", 0, 0.5, 0.5], ["Ta", "4g", 0, 0.3332, 0], ["Ta", "4h", 0, 0.1657, 0.5], ["C", "4i", 0.2552, 0, 0.7479], ["C", "8j", 0.2454, 0.3304, 0.7447]], "relaxed_in": "r²SCAN", "starting_structure": "a calculated one from the Alexandria database"}, "ground_state": {"method": "r²SCAN", "program": "our DFT code", "energy_above_hull_meV_per_atom": 1, "magnetic_order": "none"}, "notes_on_the_results": {"notes": ["Part of Zr 4d lies far down, among the s bands, which pull its lower mark down to −11.3 eV, and can pull its centre too, which comes out at −4.94 eV, so neither is given as a value.", "Part of Ta 5d lies far down, among the s bands, which pull its lower mark down to −11.0 eV, and can pull its centre too, which comes out at −5.02 eV, so neither is given as a value.", "Within 1.5 eV of the Fermi level the density of states, per eV and atom and averaged over about 0.1 eV, is highest (0.46) at the upper end of that range. Within 1.5 eV of the Fermi level it is lowest (0.17) at the lower end of that range."]}, "run_times": {"this_property": ["Our DFT code, r²SCAN single point with density of states (12 atoms, 448 k-points, 2,925-point k-mesh for the density of states): 41 s on 16 vCPUs (AMD EPYC)."]}}